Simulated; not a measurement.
{"material": "amorphous P₁₄Se₈₆", "family": "selector and phase-change alloys", "design": {"base": "Se", "second": "P", "second_percent": 14, "third": null, "third_percent": 0, "fourth": null, "fourth_percent": 0}, "nominal_atomic_percent": {"P": 14.0, "Se": 86.0}, "method": "One cell of this glass, which learned potentials quenched from the melt and DFT then relaxed. One cell's values scatter about the glass's. The melts were cooled under a load, which was chosen to bring six trial glasses near their measured densities. So fast a quench leaves more disorder than a real glass has, and the composition may really crystallise or unmix. VASP then calculated the cells in r²SCAN+rVV10 at one k-point, without spin. A cell counts as relaxed if no force is over 0.15 eV/Å. A learned potential proposes how the ions follow a strain or a field, and directions in which it slides are pinned. That can leave one cell's modulus a fifth too high. The moduli are Voigt's averages, an upper bound. Neighbours are counted within 0.4 Å of the sum of their covalent radii but not across four-membered rings, and their means are over the atoms. The mean bond length averages each kind of bond's median. The formation energy is from the elements' crystals and molecules, whose runs had their own cutoff and k-meshes, with no correction. The electrons' responses are plain r²SCAN's. The spectrum is of independent electrons on a finer mesh, with the empty bands raised by HSE06's shift. Tauc's line is fitted where α is 100,000 to 400,000 per cm. The index is at 1550 nm, from that spectrum alone. The index leaves out the defects' absorption, below the Tauc gap or under 0.25 eV in r²SCAN. A nearly gapless cell's index can be a fifth from the others'.", "check_against_measurements": {"summary": "Against measurements on chalcogenide films and glasses, this method's mean error, and its root-mean-square error in a change, were: density 3% low and 4% (32 cases, and 1 with no value); Young's modulus 14% low and 20% (32 cases); index 7% high and 11% (18 cases); dielectric constant κ 4% high and 24% (8 cases, and 2 with no value); Tauc gap 22% low and 29% (27 cases). Over amorphous materials of all sorts, they were 1% high and 2% for 50 bond lengths, and 1% high and 13% for 53 coordination numbers. Between like materials the Tauc gap did no better than predicting no change. There were too few cases to judge dielectric constant κ. No formation energy or thermal conductivity was compared.", "properties": {"density": {"bar": "met", "least_change_taken_as_resolved": "10%"}, "Young's modulus": {"bar": "missed, with an error in a change of 20%, against a bar of 13% and 44% for predicting no change", "least_change_taken_as_resolved": "22%"}, "refractive index": {"bar": "missed, with an error in a change of 11%, against a bar of 3.5% and 22% for predicting no change", "least_change_taken_as_resolved": "13%"}, "mean bond length": {"bar": "missed, with an error in a change of 2.7% among films, against a bar of 2% and 22% for predicting no change", "least_change_taken_as_resolved": "4%"}, "mean coordination number": {"bar": "missed, with an error in a change of 13% (15% among films), against a bar of 10% and 69% for predicting no change", "least_change_taken_as_resolved": "17%"}}, "failed": {"Tauc gap, between like materials": "an error in a change of 29%, against a bar of 9% and 24% for predicting no change"}}, "atoms_in_the_cell": {"P": 14, "Se": 86}, "density_g_per_cm3": 3.938, "youngs_modulus_gpa": 10.735, "mean_coordination": 2.14, "mean_bond_length_angstrom": 2.322, "formation_energy_ev_per_atom": 0.068, "bulk_modulus_gpa": 10.877, "shear_modulus_gpa": 4.019, "failures": [], "structure_from_the_learned_potential": {"cubic_cell_side_angstrom": 14.365, "positions_angstrom": {"P": [[12.81, 9.595, 4.103], [13.175, 5.59, 11.581], [1.195, 8.876, 10.917], [14.115, 1.984, 8.421], [8.45, 2.176, 8.319], [5.849, 7.124, 3.378], [11.67, 2.663, 10.79], [4.258, 10.236, 2.132], [2.915, 13.9, 9.786], [12.151, 4.573, 4.176], [3.772, 8.315, 5.904], [12.196, 6.403, 5.447], [6.282, 12.664, 1.891], [1.946, 8.977, 14.171]], "Se": [[10.272, 14.113, 9.723], [10.483, 5.916, 0.067], [2.736, 10.09, 5.539], [13.797, 0.601, 3.236], [11.494, 11.436, 3.599], [1.49, 0.731, 13.77], [10.609, 0.412, 1.745], [10.961, 5.933, 7.311], [10.236, 11.143, 11.142], [12.631, 1.106, 5.194], [8.111, 0.62, 9.961], [2.617, 14.125, 1.338], [8.467, 13.909, 6.394], [8.966, 7.099, 6.963], [8.8, 5.64, 2.525], [6.008, 8.489, 6.432], [13.237, 12.445, 0.583], [3.749, 8.912, 12.775], [1.658, 10.625, 9.515], [13.953, 14.252, 8.642], [0.089, 5.839, 9.692], [9.635, 3.513, 11.451], [13.044, 5.621, 2.383], [0.229, 9.781, 12.788], [8.72, 6.856, 13.232], [6.546, 9.115, 4.247], [1.18, 12.894, 5.048], [6.327, 2.326, 7.553], [12.542, 1.717, 1.564], [3.543, 6.911, 11.487], [0.916, 5.011, 2.682], [13.452, 3.335, 11.978], [7.285, 11.822, 6.502], [14.232, 6.647, 5.927], [1.837, 4.646, 13.522], [0.166, 6.287, 13.283], [2.913, 3.538, 7.493], [10.077, 3.939, 3.526], [6.412, 10.426, 1.257], [9.407, 9.143, 8.106], [4.769, 0.226, 10.93], [2.849, 11.004, 0.448], [11.029, 13.06, 0.139], [13.518, 9.989, 6.252], [6.877, 2.911, 12.825], [11.206, 9.089, 11.796], [6.189, 4.586, 14.331], [7.855, 14.035, 13.563], [6.94, 11.264, 9.936], [9.672, 10.314, 2.624], [5.82, 6.331, 11.531], [4.467, 12.256, 3.223], [0.317, 13.156, 13.215], [5.642, 13.791, 14.356], [2.95, 1.335, 3.035], [11.767, 7.916, 0.77], [5.392, 9.537, 9.829], [8.685, 4.229, 9.447], [6.941, 1.054, 5.558], [3.874, 13.097, 7.816], [4.31, 5.364, 7.879], [2.362, 2.912, 9.757], [4.371, 2.635, 10.873], [14.328, 9.235, 2.709], [2.939, 11.967, 11.023], [6.991, 5.435, 4.224], [9.729, 7.411, 11.164], [8.422, 1.814, 14.309], [0.969, 3.412, 0.972], [5.058, 2.257, 2.776], [10.396, 9.724, 0.44], [2.555, 14.306, 6.331], [8.059, 11.113, 12.026], [2.946, 7.291, 7.733], [13.474, 12.327, 6.104], [13.897, 8.115, 9.531], [3.743, 6.802, 4.161], [11.945, 2.958, 8.628], [5.914, 7.361, 1.263], [4.306, 3.788, 1.04], [9.376, 10.704, 6.38], [11.083, 8.08, 4.371], [6.446, 7.447, 9.517], [14.044, 2.692, 6.215], [7.857, 13.536, 2.978], [11.577, 0.535, 11.513]]}}, "structure_relaxed_by_dft": {"cubic_cell_side_angstrom": 14.497, "positions_angstrom": {"P": [[12.929, 9.625, 4.093], [13.44, 6.006, 11.825], [1.279, 9.446, 10.774], [0.029, 1.798, 8.449], [8.667, 1.931, 8.485], [5.982, 7.102, 3.18], [12.017, 3.137, 10.577], [4.345, 10.289, 1.975], [3.128, 14.21, 9.618], [12.162, 4.65, 4.807], [4.018, 8.121, 5.924], [12.373, 6.658, 5.733], [6.171, 12.838, 1.919], [2.068, 8.969, 14.239]], "Se": [[10.849, 14.472, 9.83], [9.951, 6.232, 14.23], [3.02, 9.933, 5.699], [13.875, 0.467, 3.161], [11.72, 11.545, 3.675], [1.266, 0.724, 14.114], [10.62, 0.179, 1.801], [11.49, 6.544, 7.82], [9.522, 11.687, 11.3], [12.948, 1.02, 5.238], [8.538, 0.503, 10.252], [2.54, 14.1, 1.366], [8.452, 13.958, 6.407], [9.299, 7.303, 7.556], [8.721, 4.509, 2.922], [6.285, 8.125, 6.377], [13.179, 12.422, 0.409], [3.811, 8.691, 12.834], [0.862, 11.47, 9.786], [13.973, 14.281, 8.834], [0.138, 6.272, 9.897], [10.206, 4.421, 11.015], [12.684, 5.399, 2.747], [0.362, 9.765, 12.87], [8.844, 7.405, 12.522], [6.803, 8.919, 4.242], [1.445, 12.835, 5.012], [6.521, 2.177, 7.821], [12.44, 1.643, 1.706], [3.573, 6.571, 11.669], [0.513, 5.008, 2.904], [13.667, 3.741, 11.997], [7.208, 11.878, 6.463], [14.469, 6.831, 5.953], [1.789, 4.617, 13.919], [0.346, 6.441, 13.612], [2.952, 3.39, 7.889], [10.057, 3.855, 4.779], [6.523, 10.649, 1.267], [9.506, 9.54, 8.304], [4.803, 0.177, 11.067], [3.079, 11.002, 0.171], [11.043, 13.275, 14.425], [13.863, 10.011, 6.162], [7.3, 3.037, 12.904], [11.146, 10.116, 11.959], [6.417, 4.505, 0.043], [7.641, 14.013, 13.616], [6.397, 11.2, 10.03], [9.815, 10.456, 2.783], [5.86, 6.215, 11.649], [4.386, 12.262, 3.2], [0.164, 13.317, 13.323], [5.456, 13.943, 0.024], [3.02, 1.238, 3.001], [11.503, 7.87, 0.528], [5.12, 9.266, 9.668], [8.676, 4.142, 9.221], [6.988, 1.072, 5.681], [4.099, 13.074, 7.875], [4.529, 5.084, 7.829], [2.567, 3.172, 10.271], [4.588, 2.645, 11.168], [14.234, 9.084, 2.555], [2.494, 12.622, 11.121], [6.701, 5.092, 3.963], [10.524, 8.064, 11.014], [8.55, 1.588, 14.281], [0.755, 3.418, 1.202], [5.11, 2.107, 2.602], [10.393, 9.925, 0.566], [2.768, 14.251, 6.311], [7.386, 11.077, 12.161], [3.176, 7.052, 7.713], [13.808, 12.349, 6.004], [14.014, 8.521, 9.63], [3.892, 6.744, 4.074], [12.513, 3.139, 8.443], [5.978, 7.465, 1.11], [4.413, 3.762, 0.972], [9.267, 10.762, 6.3], [11.15, 8.186, 4.566], [6.541, 7.409, 9.642], [0.133, 2.379, 6.174], [7.696, 13.759, 3.009], [11.829, 1.117, 11.585]]}}, "run_times": ["melt and quench on a learned NEP in LAMMPS, and an anneal on PET-MAD-S 1.6, 6 runs (100 atoms): 734 to 847 s each on 4 vCPUs (AMD EPYC, Intel Xeon).", "r²SCAN+rVV10 relaxation in VASP, 6 runs (100 atoms): 863 to 2,503 s each on 16 vCPUs (AMD EPYC, Intel Xeon).", "r²SCAN response to a field in VASP, 3 runs (100 atoms): 1,433 to 3,371 s each on 16 vCPUs (AMD EPYC, Intel Xeon).", "r²SCAN+rVV10 force constants in VASP, 3 runs (100 atoms): 424 to 480 s each on 16 vCPUs (AMD EPYC, Intel Xeon).", "r²SCAN+rVV10 elastic constants in VASP, 5 runs (100 atoms): 728 to 1,172 s each on 16 vCPUs (AMD EPYC).", "HSE06 levels in VASP, 4 runs (100 atoms): 138 to 292 s each on 16 vCPUs (AMD EPYC, Intel Xeon).", "r²SCAN optical spectrum in VASP, 4 runs (100 atoms): 401 to 782 s each on 16 vCPUs (AMD EPYC, Intel Xeon).", "r²SCAN response to a field in VASP, with no result: 135 s on 16 vCPUs (AMD EPYC).", "r²SCAN+rVV10 elastic constants in VASP, with no result: 246 s on 16 vCPUs (AMD EPYC)."]}